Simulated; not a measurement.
{"formula": "Fe3Ir3Ga2", "space_group": "Pmmm", "property": "altermagnetism and spin splitting", "method": {"name": "r²SCAN", "program": "dft", "known_error": "Its classing of a given order agreed with a second analysis for all 137 antiferromagnets in our tests, so it is as sure as the calculated order and structure."}, "notes": ["These values belong to the calculated collinear order, which may well not be the real one, and another order would have others.", "In the calculated order, spins are parallel out to 2.89 Å, and opposed in all of the Fe2–Fe2 pairs at 3.05 Å and in none of the Fe1–Fe1 pairs at 4.21 Å. An element's sites are numbered as they come in the structure. The real crystal's pattern can be another.", "The values leave out spin–orbit coupling.", "The remaining notes are on the crystal's structure and ground state.", "r²SCAN puts the magnetic metals Cr, Fe and Co too low in energy beside many of their compounds, so one that has been made can seem unstable, most of all where that element is among its competing phases.", "r²SCAN can give a metal moments that are too large, or that the real one lacks, and can choose the wrong order."], "caution": "The crystal's structure or ground state is in some doubt; see the notes after the results.", "values": {"is_altermagnet": false, "largest_spin_moment_within_a_sphere_μB": 3.23}, "structure": {"cell": {"a": 4.206, "b": 4.275, "c": 5.932}, "sites": [["Fe", "1a", 0, 0, 0], ["Fe", "2s", 0.5, 0, 0.2432], ["Ir", "1c", 0, 0, 0.5], ["Ir", "1f", 0.5, 0.5, 0], ["Ir", "1h", 0.5, 0.5, 0.5], ["Ga", "2r", 0, 0.5, 0.2479]], "relaxed_in": "r²SCAN", "starting_structure": "a calculated one from the Alexandria database"}, "ground_state": {"method": "r²SCAN", "program": "dft", "energy_above_hull_meV_per_atom": 55, "magnetic_order": "antiferromagnetic", "kind_of_order_is_decided_in_this_method": false}, "notes_on_the_results": {"notes": ["It isn't an altermagnet, since a translation takes one spin's atoms to the other's, which makes the two spins' bands the same at every k-point. None of the orders that were searched is one.", "The remaining notes are on the crystal's structure and ground state.", "The crystal lies 55 meV per atom above another structure of this formula, one from our own calculations in space group Ibam.", "The magnetic order is undecided, since the lowest states are too close to rank with confidence."]}}